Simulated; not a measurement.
{"property": "XPS core-level shifts at a defect", "host": "Hf₀.₅Zr₀.₅O₂ in hafnia's polar orthorhombic form, with Hf and Zr in alternate (001) planes", "formula": "HfZrO4", "space_group": "Pc", "defect": "a vacancy of O next to a vacancy of O", "symbol": "v_O–v_O(0)", "charge": 0, "series": ["Core-level shifts of the host's atoms around native defects in Hf₀.₅Zr₀.₅O₂ in hafnia's polar orthorhombic form, with Hf and Zr in alternate (001) planes"], "method": "Every value is calculated by DFT, and not measured, in the plane-wave PAW program VASP 6.6.1. The cell has 144 sites, on a lattice from r²SCAN in our DFT code, with one mean-value k-point, a cutoff of 410 eV and the PAW files Hf_sv_GW, O and Zr_sv. The start is the lowest state of this charge in an earlier search of many sites, shapes and spins, in r²SCAN and HSE06. Its relaxation is in the meta-GGA r²SCAN, as a closed shell. That state's bonds, charges and core levels are used to choose at most three atoms, within 5.5 Å of the defect. On that structure, r²SCAN, the screened hybrid HSE06 and the GGA PBEsol give each one's binding energy as the difference of two total energies (ΔSCF), without and with a whole core hole. Its electron leaves the cell, the valence electrons relax, and the atoms and the other core electrons are held. The hole has no spin, and there is no spin–orbit coupling. Such an energy holds a constant of the PAW file, so only its shift is given, from a reference in the same supercell. Our own code aligns each cell with the perfect one by its far atoms' core levels, and takes out the potential of a charged defect's images, as Kumagai and Oba's point charges (Phys. Rev. B 89, 195205) in the crystal's calculated static permittivity. Bader charges are from critic2, with the smooth valence density summed in the whole density's basins, so they can differ from all-electron ones. The warm-ups start from neutral atoms' density, which in a charged cell draws a harmless warning from VASP's mixer (BRMIX).", "definitions": "A positive shift is to a higher binding energy. It's that between two peaks of one sample, with one Fermi level, in the limit of few defects. A defect that moves the Fermi level also moves all the peaks together, which isn't counted. A charged defect's own potential is counted, with no screening by free carriers or by a nearby defect of the other sign. The initial-state part is from the Kohn–Sham core level in the ground state, and the screening part is the rest, which is negative where the electrons screen the hole better than at the reference. The final state is the one that an SCF with a closed shell reached, and there are no satellites, widths or intensities. Few atoms lie beside a dilute defect, so a shift doesn't show that its peak could be seen. A small v is a vacancy.", "lab_check": "This method missed its lab check, whose mark was a mean miss of 25%. On 36 shifts of a host's atom with one or two known bonds changed, r²SCAN's mean miss was 0.63 eV, or 56% of the measured shifts' mean size (59% in HSE06 and 52% in PBEsol). Of the 34 that were measured at 0.3 eV or more, it gave 33 the right sign and 1 almost no shift, but it gave the smaller shift of Si–H in silicon the wrong sign. All are lines of O, C, Si, Ge or As, so no metal's line was checked, and none was measured at a lone defect in a bulk crystal. They are of the same bond at a surface, at an interface or in a film, where its strain, screening and charge differ. Our shift was too large in 13 of the 14 where our defect was charged (mostly O–H), and too small in 15 of the 22 where it was neutral. On 6 shifts between two forms of a guest, mostly in heavily doped or implanted samples, r²SCAN's mean miss was 2.55 eV (89%), with every sign right. Most of that miss is from two shifts in SiO₂ between forms of opposite charge, which it made about 2.5 times too large.", "known_error": "In our tests in r²SCAN, a cell about twice as large moved 35 shifts at 16 charged defects by a mean 0.02 eV (1.5% of their mean size) and at most 0.08, and 12 shifts at 6 neutral ones by a mean 0.04 eV (6%) and at most 0.15, at a deep defect in silicon. A cutoff of 600 eV with harder PAW files for the light elements moved 20 shifts by a mean 0.01 eV (0.7%). Like atoms' core levels in the perfect cells differ by up to 0.04 eV, and mostly by under 0.01, so a shift of under 0.1 eV means little. Searching 61 defects again, with three times the random moves, found a lower state at 7 of their 183 stable charges (4%).", "notes": ["Any electrons in the empty site are counted in its neighbours' Bader charges, and can be shared out unevenly among like atoms, so only their sum is reliable.", "In our tests on a few gas molecules, this PAW file for Hf, with its frozen core, made Hf 4f shifts from the HfO₂ molecule's line about 0.3 eV (19%) larger than all-electron ΔSCF's in PySCF."], "lines": [{"line": "Hf 4f", "atom": "Hf2", "which": "the Hf whose bonds the defect changes most, or one of several such, which is on or near a site of its own, 2.1 Å from the nearest part of the defect", "neighbours_in_r²SCAN": "5 O at 2.07 to 2.18 Å", "Bader_charge_in_r²SCAN_e": 2.14, "against": "the line of Hf in the perfect crystal", "shift_eV": {"r²SCAN": -0.92, "HSE06": -0.94, "PBEsol": -0.77}, "agreement_between_methods": "The three methods agree on the sign. They span 0.17 eV, or 19% of their mean size.", "parts_in_r²SCAN_eV": {"initial_state": -0.3, "screening": -0.62}, "alignment_and_images_included_in_r²SCAN_eV": -0.09, "reference_sites_in_r²SCAN": [{"neighbours": "7 O at 2.04 to 2.25 Å", "Bader_charge_e": 2.66}]}, {"line": "O 1s", "atom": "O8", "which": "of the O at and around the defect, the one with the largest initial-state shift, which is on or near a site of its own, 2.4 Å from the nearest part of the defect", "neighbours_in_r²SCAN": "2 Hf at 2.10 to 2.17 Å and 2 Zr at 2.16 to 2.33 Å", "Bader_charge_in_r²SCAN_e": -1.36, "against": "the line of O on the same kind of site in the perfect crystal", "shift_eV": {"r²SCAN": 0.09, "HSE06": 0.07, "PBEsol": 0.1}, "shift_from_the_mean_line_of_all_its_sites_eV": {"r²SCAN": 0.31, "HSE06": 0.32, "PBEsol": 0.33}, "agreement_between_methods": "The three methods agree that it's within 0.1 eV of zero. They span 0.03 eV.", "parts_in_r²SCAN_eV": {"initial_state": 0.19, "screening": -0.1}, "alignment_and_images_included_in_r²SCAN_eV": -0.09, "reference_sites_in_r²SCAN": [{"share": 0.25, "neighbours": "2 Hf at 2.12 to 2.24 Å and 2 Zr at 2.15 to 2.26 Å", "Bader_charge_e": -1.34, "shift_from_the_mean_eV": 0.21}, {"is_this_atom's": true, "share": 0.25, "neighbours": "2 Hf at 2.13 to 2.25 Å and 2 Zr at 2.13 to 2.26 Å", "Bader_charge_e": -1.34, "shift_from_the_mean_eV": 0.23}, {"share": 0.25, "neighbours": "2 Hf at 2.04 to 2.13 Å and 1 Zr at 2.17 Å", "Bader_charge_e": -1.32, "shift_from_the_mean_eV": -0.22}, {"share": 0.25, "neighbours": "2 Zr at 2.04 to 2.16 Å and 1 Hf at 2.13 Å", "Bader_charge_e": -1.32, "shift_from_the_mean_eV": -0.22}]}, {"line": "Zr 3d", "atom": "Zr4", "which": "the Zr whose bonds the defect changes most, or one of several such, which is on or near a site of its own, 2.1 Å from the nearest part of the defect", "neighbours_in_r²SCAN": "5 O at 2.03 to 2.24 Å", "Bader_charge_in_r²SCAN_e": 1.87, "against": "the line of Zr in the perfect crystal", "shift_eV": {"r²SCAN": -1.61, "HSE06": -1.76, "PBEsol": -1.41}, "agreement_between_methods": "The three methods agree on the sign. They span 0.35 eV, or 22% of their mean size.", "parts_in_r²SCAN_eV": {"initial_state": -0.72, "screening": -0.89}, "alignment_and_images_included_in_r²SCAN_eV": -0.09, "reference_sites_in_r²SCAN": [{"neighbours": "7 O at 2.04 to 2.26 Å", "Bader_charge_e": 2.67}]}], "structure_in_r²SCAN": {"shape": "A 4-fold site of O is empty. A 4-fold site of O is empty. The two empty sites are 2.66 Å apart. The empty site of O is of kind 1 of 4, which has 2 Hf at 2.12 to 2.24 Å and 2 Zr at 2.15 to 2.26 Å in the perfect crystal. The empty site of O is of kind 1 of 4, which has 2 Hf at 2.12 to 2.24 Å and 2 Zr at 2.15 to 2.26 Å in the perfect crystal.", "largest_force_eV_per_Å": 0.03, "triplet_above_the_closed_shell_at_this_structure_and_k_point_eV": 1.11, "nearest_and_most_shifted_atoms": {"columns": "atom, x, y and z (Å from the defect's middle), Bader charge (e), and initial-state shift (eV; Hf 4f, O 1s and Zr 3d) from its own site in the perfect crystal, or for one of the defect's own atoms from its reference", "rows": ["Hf1 2.685 -1.167 -1.264 +2.41 -0.07", "Hf2 0.066 1.167 -1.246 +2.14 -0.30", "Zr3 2.386 1.170 1.230 +2.09 -0.50", "Zr4 -0.252 -1.182 1.233 +1.87 -0.72", "Hf5 -2.551 -1.189 -1.248 +2.47 -0.23", "Zr6 -2.917 1.215 1.302 +2.52 -0.31", "O7 -1.509 0.216 -2.419 -1.36 +0.17", "O8 1.121 -0.210 -2.428 -1.36 +0.19", "O9 1.142 -0.190 2.477 -1.36 +0.05", "O10 -1.508 0.185 2.480 -1.36 +0.09", "O11 0.567 2.113 0.563 -1.35 +0.15", "O12 -2.045 -2.139 0.558 -1.34 +0.10", "O13 -3.878 -0.147 0.003 -1.35 +0.06", "O14 3.929 0.192 -0.012 -1.35 +0.10", "O15 3.185 -2.138 0.563 -1.33 +0.05", "O16 -2.021 2.843 0.502 -1.33 +0.09"]}, "primitive_cell_Å": ["0.0000 5.0511 0.0000", "-0.0077 0.0000 5.0781", "5.2654 0.0000 -0.0080"], "supercell_matrix": [[-2, 1, -1], [1, -2, -1], [-1, -2, 1]], "nearest_image_Å": 12.5}, "run_times": ["r²SCAN relaxation in VASP, with core levels and a triplet's single point (142 atoms): 888 s on 16 vCPUs (AMD EPYC).", "r²SCAN relaxation of the perfect cell in VASP, with core levels (144 atoms): 748 s on 16 vCPUs (AMD EPYC).", "r²SCAN single point in VASP, and its Bader charges in critic2, 2 runs (142 to 144 atoms): 243 to 384 s each on 16 vCPUs (AMD EPYC).", "r²SCAN single points without a core hole and with each, in VASP, from a semilocal warm-up, 4 runs (142 to 144 atoms): 438 to 1,071 s each on 16 vCPUs (AMD EPYC, Intel Xeon).", "HSE06 single point without a core hole, in VASP, from a semilocal warm-up, 2 runs (142 to 144 atoms): 1,109 to 1,276 s each on 16 vCPUs (AMD EPYC, Intel Xeon).", "HSE06 single point with a core hole, in VASP, from a semilocal warm-up, 9 runs (142 to 144 atoms): 953 to 1,974 s each on 16 vCPUs (AMD EPYC, Intel Xeon).", "PBEsol single points without a core hole and with each, in VASP, from a semilocal warm-up, 4 runs (142 to 144 atoms): 208 to 634 s each on 16 vCPUs (AMD EPYC, Intel Xeon).", "PBEsol single point without a core hole, in VASP, from a semilocal warm-up (144 atoms): 122 s on 16 vCPUs (AMD EPYC)."]}